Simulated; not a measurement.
{"property": "migration barrier of a dopant or an impurity", "host": "SrTiO3", "host_structure": "tetragonal", "guest": "Ru", "defect": "interstitial Ru", "charge": 1, "unpaired_electrons": 1, "choice_of_charge": "A rough first look in r²SCAN tried the charges +4, +3, +2 and +1. This one was taken as the lowest of those over part of the gap. It needn't be the stable one at a given Fermi level.", "definition": "The highest point of the lowest path that was found on which the guest can travel without end in at least one direction, counted from the defect's lowest form (a form is a relaxed local minimum), at a fixed charge and spin. As for diffusion in equilibrium, the path needn't pass through that form, though a guest that starts there has to get out of it first. The guest may take a host atom's site while that atom stays beside it (within 3.3 Å for the lowest form, unless the path has a lower one, and about 4.7 Å on the way, or 0.3 Å more in the larger cell). It leaves out the energy to form the defect, and any trapping at others.", "method": "Plane-wave PAW DFT in our DFT code, on the host's r²SCAN lattice, with the supercell fixed and all atoms free. Forms were relaxed from many starts and joined by climbing-image elastic bands, in r²SCAN at 420 eV, in 80 sites with one mean-value k-point. The search then went on from its low forms and hops in 270 sites with one mean-value k-point. In all it took 111 relaxations and 87 bands in r²SCAN. r²SCAN's barrier is from single points on the deciding structures, at 520 eV with 2×2×2 k-points. HSE06's adds to each of those the change from r²SCAN to HSE06 in the 80-site cell, where both relaxed the forms and the bands. HSE06 had no search of its own. The number of unpaired electrons was held, and a path on which it changes could be lower. A charged cell has a uniform background, and no correction, which would nearly cancel in a barrier. There is no zero-point, thermal, spin–orbit or added dispersion term.", "known_errors": "Against measured barriers of interstitials, r²SCAN missed 13 in covalent semiconductors, mostly silicon, by 0.11 eV on average (at worst 0.75 too low); 5 of H, Li and He in TiO₂, SnO₂ and In₂O₃ by 0.42 eV on average (at worst 1.15 too low); and 10 loosely measured ones, most in nitrides, by 0.43 eV on average (at worst 1.15 too low). HSE06 did about as well. None was of a halogen or in HfO₂, ZrO₂ or Al₂O₃, and a measured barrier can include trapping or be along a harder direction. The search can miss a lower form or path. A second one, with other random starts and twice the effort, moved 3 of 97 barriers by over 0.1 eV. VASP, on the same structures, came within 0.02 eV of 18 r²SCAN barriers of closed-shell defects in hosts with a gap, on average, and 0.11 at worst.", "doubts": ["Some of these results are doubtful; see the notes after them."], "migration_barrier_eV": {"r2SCAN": 1.85, "HSE06": 2.12}, "r2SCAN_barrier_is_for_travel": "in all three dimensions, to within about 0.05 eV", "directions": {"about": "These are r²SCAN's as relaxed, and those by extent count from form A. Directions and planes are in the conventional cell, and stand for their equivalents, which together may span more dimensions than one path does. All but the lowest had a lighter search, and so are upper bounds.", "r2SCAN_barriers_by_extent_of_travel_eV": {"within the (1 1 0) plane": 1.85, "in all three dimensions": 1.86}}, "path": {"about": "Structures and energies here are r²SCAN's as relaxed, before the final single points, and energies count from form A. A letter stands for all of a form's copies by symmetry, and a hop may be taken either way. Up to five of the lowest forms are listed, with those on the path. Other atoms than those named may lie well off their sites.", "forms": {"A": {"r2SCAN_energy_eV": 0.0, "is": "Ru between the sites. Nearest to the guest are 4 O at 2.00 to 2.10 Å."}, "B": {"r2SCAN_energy_eV": 0.05, "is": "Ru between the sites. Nearest to the guest are 4 O at 2.00 to 2.10 Å."}, "C": {"r2SCAN_energy_eV": 0.09, "is": "Ru between the sites. Nearest to the guest are 4 O at 2.01 to 2.10 Å."}, "D": {"r2SCAN_energy_eV": 1.45, "is": "Ru between the sites. Nearest to the guest are 5 O at 1.92 to 2.10 Å and 1 Sr at 2.29 Å."}, "E": {"r2SCAN_energy_eV": 1.48, "is": "Ru between the sites. Nearest to the guest are 5 O at 1.92 to 2.10 Å and 1 Sr at 2.29 Å."}, "F": {"r2SCAN_energy_eV": 1.65, "is": "Ru between the sites. Nearest to the guest are 5 O at 2.08 to 2.17 Å, 2 Ti at 2.43 to 2.45 Å and 1 Sr at 2.47 Å."}}, "hops": [{"hop": 1, "between": ["A", "F"], "largest_moves": "Ru by 1.0 Å", "r2SCAN_energies_along_it_eV": [0.0, 0.01, 0.02, 0.18, 1.8, 1.65]}, {"hop": 2, "between": ["F", "D"], "largest_moves": "O by 0.5 Å", "r2SCAN_energies_along_it_eV": [1.65, 1.77, 1.72, 1.52, 1.48]}, {"hop": 3, "between": ["C", "D"], "largest_moves": "Ru by 1.4 Å", "r2SCAN_energies_along_it_eV": [0.09, 0.07, 0.16, 1.85, 1.73, 1.52, 1.48], "is_the_highest": true, "its_moments_or_occupations_change_on_the_way": true}], "a_sequence_of_hops_that_repeats": [1, 2, 3, 3, 2, 1], "at_the_highest_saddle": "Nearest to the guest are 4 O at 1.97 to 2.16 Å and 1 Ti at 2.44 Å.", "in_HSE06": "Its value is from another path than this one, which comes close in r²SCAN."}, "r2SCAN_as_relaxed_by_sites_in_the_supercell_eV": {"80": 1.93, "270": 1.85, "80, for the larger cell's form and saddle": 2.03}, "structures": {"about": "The cells are the host's r²SCAN ones. The atoms are those within 4.5 Å of the guest, in Å from it, as r²SCAN relaxed them. The saddle needn't lie beside the lowest form.", "space_group": "I4/mcm (140)", "conventional_cell_ang": [[5.518, 0.0, 0.0], [0.0, 5.518, 0.0], [0.0, 0.0, 7.827]], "supercell_ang": [[-16.554, 0.0, 0.0], [0.0, 16.554, 0.0], [8.277, -8.277, -11.741]], "lowest_form": ["Ru 0.00 0.00 0.00", "O 1.46 -1.36 0.13", "O -1.36 1.47 -0.08", "O -1.45 -1.51 -0.01", "O 1.52 1.45 0.06", "Sr 0.10 0.05 2.60", "Sr 0.14 0.02 -2.61", "Ti -2.69 0.00 -0.06", "Ti 0.08 -2.76 -0.07", "Ti 0.13 2.84 -0.06", "Ti 2.92 0.05 -0.08", "O -2.55 0.06 2.01", "O 0.17 -2.65 -1.96", "O 2.72 -0.02 -1.96", "O -2.73 -0.03 -1.96", "O 0.01 2.71 2.01", "O -0.01 -2.76 2.00", "O 0.18 2.79 -1.96", "O 2.92 0.07 2.01", "Sr -2.66 -2.72 1.96", "O -4.05 1.41 0.05", "Sr -2.64 2.79 1.93", "Sr -2.65 -2.73 -2.04", "O -4.13 -1.30 0.12", "Sr -2.64 2.79 -2.03", "O 1.49 -4.08 0.04", "O -1.29 4.16 -0.02", "O -1.22 -4.19 -0.10", "Sr 2.85 -2.71 1.94", "O -1.34 1.44 -3.92", "O 4.19 -1.37 -0.03", "O -1.32 -1.38 -3.99", "O 1.44 4.18 0.11", "Sr 2.86 -2.72 -2.02", "Sr 2.85 2.79 1.94", "O 1.52 -1.41 3.93", "O 4.25 1.36 -0.10", "O -1.29 -1.37 4.06", "Sr 2.86 2.79 -2.02"], "highest_saddle": ["Ru 0.00 0.00 0.00", "O 0.16 -0.46 1.91", "O -0.80 -1.77 -0.70", "O 1.81 0.72 -0.81", "O 0.14 1.99 0.84", "Ti 1.74 1.04 1.36", "Ti -1.15 -1.80 1.31", "Sr -1.75 1.56 -0.91", "O -2.49 -0.29 1.08", "Sr 1.81 -1.93 -0.90", "O 0.22 -0.37 -2.79", "Ti 1.53 1.06 -2.68", "O 3.04 -0.35 1.41", "Ti -1.20 -1.66 -2.72", "O 0.15 2.37 -2.56", "O 0.16 -3.22 1.37", "Sr -1.23 1.06 3.18", "O -2.53 -0.31 -2.57", "O -2.68 2.52 1.19", "O 1.69 1.32 3.23", "O 2.91 2.48 1.11", "O -1.47 -1.93 3.24", "Sr 1.69 -1.83 3.22", "Sr 1.53 3.77 -0.75", "O -2.62 -3.08 1.05", "O 3.00 -0.43 -2.90", "O 0.25 -3.15 -2.80", "O -1.28 3.95 -0.75", "Ti -1.24 3.88 1.20", "Ti -3.97 1.02 1.21", "O -4.13 1.09 -0.75", "Sr -3.96 -1.67 -0.75", "O 2.93 -3.10 1.17"]}, "notes_on_the_results": {"doubts": ["The search reached its limit of time before it had tried every likely hop, so a lower path is likelier than usual.", "The lowest form's or the saddle's largest moves, in the smaller cell and then in HSE06, add up to over 0.8 Å, so HSE06's value is less sure."]}, "warnings_in_any_run_including_those_set_aside": {"cutoff_below_recommended": "The cutoff of 420 eV is below the recommended 500 eV.", "changed_orbitals": "An atom's p, d or f electrons moved to other orbitals or atoms between two SCF runs.", "changed_spin": "The magnetic moment of an atom or the cell changed by 0.0 Bohr magnetons between two SCF runs.", "lost_moment": "At the last end point: An atom or the cell lost its initial magnetic moment.", "barrier_in_doubt": "The path is highest at an end point, so it has no barrier, to the accuracy of force_tolerance.", "neb_electronic_states": "The barrier may be based on energies from two different electronic states.", "neb_end_point": "The first end point is at least 0.037 eV higher than another geometry on the same side of the energy maximum, so the barrier from this end point is underestimated.", "gap_may_close": "The band gap may be spurious or overestimated because this calculation uses exact exchange with too few k-points.", "band_order_not_read": "Two electronic states cross at the path's highest point."}, "run_times": ["a first look at one charge, with several r²SCAN relaxations side by side, in our DFT code (81 atoms): 766 s on 16 vCPUs (AMD EPYC).", "a stretch of the search, which is many r²SCAN relaxations and elastic bands, in our DFT code, 5 runs (81 atoms): 4,789 to 11,700 s each on 16 vCPUs (AMD EPYC).", "r²SCAN single point, in our DFT code, 2 runs (81 atoms): 23 to 32 s each on 16 vCPUs (AMD EPYC).", "a stretch of the search, which is many r²SCAN relaxations and elastic bands, in our DFT code, 4 runs (271 atoms): 6,361 to 16,831 s each on 32 vCPUs (AMD EPYC).", "r²SCAN single point, at the higher cutoff and on the finer mesh, in our DFT code, 8 runs (271 atoms): 797 to 1,218 s each on 16 vCPUs (AMD EPYC).", "relaxations in r²SCAN and then in HSE06, in our DFT code, 3 runs (81 atoms): 261 to 438 s each on 16 vCPUs (AMD EPYC).", "elastic bands in r²SCAN and then in HSE06, with their ends' relaxations, in our DFT code, 5 runs (81 atoms): 2,502 to 4,615 s each on 16 vCPUs (AMD EPYC, Intel Xeon).", "HSE06 single point, in our DFT code (81 atoms): 99 s on 16 vCPUs (AMD EPYC)."]}